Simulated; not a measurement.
{"formula": "LiSnI3", "space_group": "Cmc2_1", "property": "relaxed structure and formation energy", "method": {"name": "r²SCAN+rVV10", "program": "our DFT code", "known_error": "On layered crystals in our tests, it missed measured formation enthalpies by 0.08 eV per atom and volumes by 1.9% on average. Its competing phases and elements may have used any of our builds. Put on one zero, their energies agreed within 0.13 meV per atom in nine of ten, but about one magnetic run in fifty ended in another state."}, "notes": ["A learned potential took the relaxation's first steps, and DFT finished it. No distortion of lower symmetry was looked for, except any that an order of spins or orbitals brings, so the crystal may be unstable against one.", "The values with spin–orbit coupling rest on a further run, with no atom moved. All the others leave it out. In our tests on six compounds, our DFT code and VASP differed by 0.01 eV per atom on average in the coupling's effect on the formation energy.", "The hull is built from a list of measured and predicted phases of these elements, in the same method. Most of those were relaxed by a learned potential and then loosely by DFT, which in a few left the potential's cell as it was.", "A label such as I1 counts that element's sites, in the structure's order.", "The formation energy is relative to bcc Li, grey Sn and solid I₂.", "The gap of a halide in r²SCAN+rVV10 is typically 25 to 35% too narrow, by our tests.", "With spin–orbit coupling a gap in r²SCAN+rVV10 is usually too narrow, so it needn't be nearer the real one than the gap without."], "caution": "Some of these results are doubtful; see the notes after them.", "values": {"formation_energy_eV_per_atom": -0.835, "energy_above_hull_meV_per_atom": 25, "cohesive_energy_eV_per_atom": 2.72, "band_gap_eV": 2.42, "gap_is_direct": false, "least_direct_gap_eV": 2.57, "density_g_per_cm3": 4.37, "volume_Å3_per_atom": 38.45, "magnetic_order": "none", "formation_energy_with_spin_orbit_eV_per_atom": -0.817, "band_gap_with_spin_orbit_eV": 2.21, "least_direct_gap_with_spin_orbit_eV": 2.31, "dimensions_of_bonding": 2, "is_polar": true, "nearest_neighbours_Å": {"Li–I": 2.74, "Sn–I": 2.99}, "neighbours": {"Li": "4 I (1 at 2.74, 2 at 2.77 and 1 at 2.79 Å) [LiI₄ tetrahedron, angles 101 to 127°]", "Sn": "6 I at 2.99 to 3.40 Å [SnI₆ octahedron, uneven bonds, angles 87 to 97°]", "I1": "1 Li at 2.74 Å and 2 Sn at 3.13 Å", "I2": "1 Li at 2.79 Å and 3 Sn (2 at 3.23 and 1 at 3.40 Å)", "I3": "2 Li at 2.77 Å and 1 Sn at 2.99 Å"}, "shortest_distances_of_other_pairs_Å": {"Li–Sn": 3.97}, "lowest_mixture_of_other_formulas": [{"formula": "SnI2", "space_group": "P3m1", "share_of_atoms": 0.6, "formation_energy_eV_per_atom": -0.523, "structure_is_by_analogy": true}, {"formula": "LiI", "space_group": "Fm-3m", "share_of_atoms": 0.4, "formation_energy_eV_per_atom": -1.365, "structure_is_from": "the Materials Project"}], "energy_above_that_mixture_meV_per_atom": 25}, "structure": {"cell": {"a": 4.522, "b": 23.052, "c": 7.378}, "sites": [["Li", "4a", 0, 0.1125, 0], ["Sn", "4a", 0, 0.3425, 0.081], ["I", "4a", 0, 0.0931, 0.3661], ["I", "4a", 0, 0.2199, 0.8257], ["I", "4a", 0, 0.4389, 0.3531]], "relaxed_in": "r²SCAN+rVV10", "before_relaxation": {"source": "a calculated one from the Alexandria database", "space_group": "Cmc2_1", "cell": {"a": 4.607, "b": 24.312, "c": 7.486}, "sites": [["Li", "4a", 0, 0.1161, 0], ["Sn", "4a", 0, 0.3392, 0.0821], ["I", "4a", 0, 0.0994, 0.3676], ["I", "4a", 0, 0.2187, 0.8272], ["I", "4a", 0, 0.4312, 0.3533]]}}, "notes_on_the_results": {"notes": ["In a separate calculation of its elastic constants at 0 K, a strain lowered the structure's energy, so it came out mechanically unstable. These values are for it undistorted.", "Through its 4 I, Li shares edges with 2 Sn, and corners with 2 Li (Li–I–Li 109°) and 3 Sn. Through its 6 I, Sn shares edges with 2 Li and 2 Sn, and corners with 3 Li and 4 Sn (Sn–I–Sn 133°).", "The strongest bonds, judged by their lengths, form layers, and the shortest contact between those is I–I at 4.21 Å.", "Another structure of this formula, one built by analogy in space group R3c, is level with the crystal, and its volume is about 6% smaller.", "No moments survive from a start with parallel spins.", "The band gap is indirect, from a point near k = (0.23, 0.95, 0) to the zone-boundary point k = (0, 1, 0). The least direct gap lies at a point near k = (0, 0.22, 0). Here k is in the reciprocal axes of the conventional cell."]}, "run_times": {"relaxation_and_ground_state": ["The learned potential PET-MAD, first guess at the structure, which DFT may not use (10 atoms): 16 s on 4 vCPUs (AMD EPYC).", "Our DFT code, r²SCAN+rVV10 single point, 2 runs (10 atoms, 20 k-points): 9 s and 22 s (spin-polarised) on 4 vCPUs (Intel Xeon 6975P-C).", "Our DFT code, r²SCAN+rVV10 relaxation, 2 runs (10 atoms): 25 s (135 k-points, 2 steps) and 2.1 min (20 k-points, 10 steps) on 4 vCPUs.", "Our DFT code, r²SCAN+rVV10 single point with band energies, 2 runs (10 atoms, 36 k-points): 18 s (bands at 24 k-points) and 67 s (bands at 70 k-points) on 4 vCPUs (Intel Xeon).", "Our DFT code, r²SCAN+rVV10 single point with band energies (10 atoms, 36 k-points, bands at 34 k-points): 7 s on 16 vCPUs (AMD EPYC).", "Our DFT code, r²SCAN+rVV10+SOC single point with band energies (10 atoms, 20 k-points, bands at 12 k-points): 10 s on 16 vCPUs (AMD EPYC).", "Our DFT code, r²SCAN+rVV10+SOC single point with band energies (10 atoms, 20 k-points, with a search for the band edges over many further k-points): 3 s on one H100 GPU.", "Together these used 24 vCPU-minutes and 3 s of an H100."]}}